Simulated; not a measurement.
{"series": "Exchange of hydroxide, oxide or water for HF, to give Zr(IV) with 1 × fluoride, at a net charge of q", "what_changes": "the net charge q, by protons", "about": "These values are gathered from the members' own records, and the series may have further members that aren't given here. A pair of members is compared in the methods that have both. The methods disagree on it if two put it in opposite orders, each by more than any stated margin, and it's otherwise too close to tell if one is within that margin. Signs are counted likewise. A percentage is null where the mean size is within the margin. Agreement between methods doesn't show that they're right.", "quantities": [{"quantity": "log₁₀ K of exchange, with 12 outer waters", "methods_and_checks": ["Single points in def2-TZVPD and SMD water, with any CCSD(T) in a local approximation (DLPNO) and near its basis limit, on B3LYP-D4's structures and vibrations of the lowest forms that a learned potential proposed, at 25 °C. Any CCSD(T) has ωB97M-V's outer waters. All methods share their arrangements, which scatter by about 6 kJ/mol a solute, so small differences between members may be chance. We found too few measured constants of this sort to check it. As a rough guide, this is the check of our binding constants. Against 553 binding constants that were measured, or follow from measured constants, ωB97M-V's values with 12 outer waters were 2.5 powers of ten off on average (50% of their mean size), with a mean error of +1.8."], "members": [{"member": "q = +2", "note": "[Zr(OH)₂(H₂O)₆]²⁺ + HF ⇌ [ZrF(OH)(H₂O)₆]²⁺ + H₂O.", "ωB97M-V": 7.0, "PBE0-D3(BJ)": 6.9, "r²SCAN-D4": 6.3, "CCSD(T)": 6.7}, {"member": "q = 0", "note": "[Zr(OH)₄(H₂O)₂] + HF ⇌ [ZrF(OH)₃(H₂O)₂] + H₂O.", "ωB97M-V": 6.6, "PBE0-D3(BJ)": 5.4, "r²SCAN-D4": 5.0, "CCSD(T)": 6.4}], "agreement": {"margin": 0.5, "all methods": {"on_each_member's_sign": {"agree": 2, "disagree": 0}, "on_each_pair's_order": {"agree": 0, "disagree": 0, "too_close_to_tell": 1}}, "PBE0-D3(BJ) against ωB97M-V": {"on_each_member's_sign": {"agree": 2, "disagree": 0}, "on_each_pair's_order": {"agree": 0, "disagree": 0, "too_close_to_tell": 1}, "mean_difference": -0.65, "mean_absolute_difference_as_percent_of_the_mean_size": 9.6, "mean_absolute_difference_in_changes_between_members_as_percent_of_their_mean_size": null}, "r²SCAN-D4 against ωB97M-V": {"on_each_member's_sign": {"agree": 2, "disagree": 0}, "on_each_pair's_order": {"agree": 0, "disagree": 0, "too_close_to_tell": 1}, "mean_difference": -1.15, "mean_absolute_difference_as_percent_of_the_mean_size": 16.9, "mean_absolute_difference_in_changes_between_members_as_percent_of_their_mean_size": null}, "CCSD(T) against ωB97M-V": {"on_each_member's_sign": {"agree": 2, "disagree": 0}, "on_each_pair's_order": {"agree": 0, "disagree": 0, "too_close_to_tell": 1}, "mean_difference": -0.25, "mean_absolute_difference_as_percent_of_the_mean_size": 3.7, "mean_absolute_difference_in_changes_between_members_as_percent_of_their_mean_size": null}}}, {"quantity": "log₁₀ K of exchange, with no outer waters", "methods_and_checks": ["Single points in def2-TZVPD and SMD water, with any CCSD(T) in a local approximation (DLPNO) and near its basis limit, on B3LYP-D4's structures and vibrations of the lowest forms that a learned potential proposed, at 25 °C. Each species' form was chosen by ωB97M-V, allowing for outer waters, and so needn't be its lowest without them, or in another method. We found too few measured constants of this sort to check it. As a rough guide, this is the check of our binding constants. Against 553 binding constants that were measured, or follow from measured constants, ωB97M-V's values with no outer waters were 9.3 powers of ten off on average (185% of their mean size), with a mean error of +9.3."], "members": [{"member": "q = +2", "note": "[Zr(OH)₂(H₂O)₆]²⁺ + HF ⇌ [ZrF(OH)(H₂O)₆]²⁺ + H₂O.", "ωB97M-V": 10.2, "PBE0-D3(BJ)": 9.9, "r²SCAN-D4": 10.5, "LC-ωPBE-D3(BJ)": 10.8, "CCSD(T)": 10.0}, {"member": "q = 0", "note": "[Zr(OH)₄(H₂O)₂] + HF ⇌ [ZrF(OH)₃(H₂O)₂] + H₂O.", "ωB97M-V": 11.6, "PBE0-D3(BJ)": 11.6, "r²SCAN-D4": 12.1, "LC-ωPBE-D3(BJ)": 12.2, "CCSD(T)": 11.4}], "agreement": {"margin": 0.5, "all methods": {"on_each_member's_sign": {"agree": 2, "disagree": 0}, "on_each_pair's_order": {"agree": 1, "disagree": 0}}, "PBE0-D3(BJ) against ωB97M-V": {"on_each_member's_sign": {"agree": 2, "disagree": 0}, "on_each_pair's_order": {"agree": 1, "disagree": 0}, "mean_difference": -0.15, "mean_absolute_difference_as_percent_of_the_mean_size": 1.4, "mean_absolute_difference_in_changes_between_members_as_percent_of_their_mean_size": 21.4}, "r²SCAN-D4 against ωB97M-V": {"on_each_member's_sign": {"agree": 2, "disagree": 0}, "on_each_pair's_order": {"agree": 1, "disagree": 0}, "mean_difference": 0.4, "mean_absolute_difference_as_percent_of_the_mean_size": 3.7, "mean_absolute_difference_in_changes_between_members_as_percent_of_their_mean_size": 14.3}, "LC-ωPBE-D3(BJ) against ωB97M-V": {"on_each_member's_sign": {"agree": 2, "disagree": 0}, "on_each_pair's_order": {"agree": 1, "disagree": 0}, "mean_difference": 0.6, "mean_absolute_difference_as_percent_of_the_mean_size": 5.5, "mean_absolute_difference_in_changes_between_members_as_percent_of_their_mean_size": 0.0}, "CCSD(T) against ωB97M-V": {"on_each_member's_sign": {"agree": 2, "disagree": 0}, "on_each_pair's_order": {"agree": 1, "disagree": 0}, "mean_difference": -0.2, "mean_absolute_difference_as_percent_of_the_mean_size": 1.8, "mean_absolute_difference_in_changes_between_members_as_percent_of_their_mean_size": 0.0}}}, {"quantity": "the product's shortest bond from the centre to that ligand, in Å", "methods_and_checks": ["B3LYP-D4 in C-PCM water, with no outer waters. Each species' form was chosen by ωB97M-V, allowing for outer waters, and so needn't be its lowest without them, or in another method."], "members": [{"member": "q = +2", "note": "In [ZrF(OH)(H₂O)₆]²⁺.", "B3LYP-D4": 1.977}, {"member": "q = 0", "note": "In [ZrF(OH)₃(H₂O)₂].", "B3LYP-D4": 1.998}]}]}